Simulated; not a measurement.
{"material": "amorphous SiO₂/largely crystalline HfO₂ with an oxide layer of 75% Al and 25% Eu", "family": "dipole layers between amorphous silica and largely crystalline hafnia", "design": {"dopant": "Eu", "codopant": "Al", "share": 75}, "added_cations_1e14_per_cm2": {"Al": 5.44, "Eu": 1.81}, "method": "Learned potentials made this structure. NEP89 quenched the two films, and PET-MAD relaxed them, and then, with every mass set to 25 u, melted the middle of the stack at 5000 K, held it at 3200 K for 4.5 ps, cooled it to 1400 K in 9 ps and then to 100 K, and relaxed it. r²SCAN in VASP at 420 eV (PAW, Γ point, dipole correction) then relaxed it for up to 12 steps, towards 0.12 eV/Å. Atoms tagged 0 stayed where the potentials put them, and those tagged 2 moved as one body. A threshold shift is the vacuum step of a blank, which is the same stack with a layer of HfO₂, less this stack's. The learned potential is poor for open 4f shells, so it melted Y in place of Eu, and only the DFT relaxation tells the two apart. There Eu is trivalent, with its 4f electrons held in the core, so their levels are left out of the gap. Our DFT code has no PAW file of Eu, Gd or Yb with 4f in the core, so VASP calculated these cells. The undoped ones are our DFT code's.", "check_against_measurements": "This method missed its check: for six elements, differences between mean shifts were 0.32 V off, where 0.25 was allowed and predicting no change gives 0.44. That supports a large change's direction, and not its size. The other quantities are unchecked. Measured with Al alone, in other stacks: +40 mV for each 10¹⁴/cm² (Suarez-Segovia et al., IEEE Electron Device Letters), and +0.12 V for 0.56 nm of its oxide (Zheng et al., IEEE Transactions on Electron Devices, 2022). No measured shift was compared for Eu.", "limits": "There is no silicon channel, gate metal or fixed charge, and the layer was put at the interface by hand. The potentials have no explicit long-range electrostatics. PET-MAD's energies favour large dipoles more than r²SCAN's do, so it probably exaggerates differences between layers. The slab's free faces can set its gap. The melt's height is fixed by an assumed volume for each oxide, which the added thickness mostly repeats.", "note": "This is one small glass. Its step scatters from glass to glass by 0.6 to 1.2 V, depending on the layer, so only the mean of many is a prediction. A state's shares are of its weight inside VASP's PAW spheres, and another division would give other shares.", "zero_of_the_shifts": "The blank only adds HfO₂ to HfO₂, which should shift nothing, yet its vacuum step lies 0.26 ± 0.05 V from that of the stack with no layer, for an unknown cause. So the zero of these shifts is unsure by about that much, and those from the blank were mostly more negative than the measured ones.", "threshold_shift_of_all_cells_V": {"mean": 0.061, "standard_error": 0.088, "cells": 125, "mean_from_the_stack_with_no_layer": 0.329}, "r2SCAN": {"vacuum_step_hafnia_less_silica_eV": 0.84, "slab_gap_eV": 3.361, "highest_filled_state_shares": {"O": 0.92, "Si": 0.0, "Hf": 0.08, "Eu": 0.0, "Al": 0.0}, "lowest_empty_state_shares": {"O": 0.66, "Si": 0.33, "Hf": 0.0, "Eu": 0.01, "Al": 0.01}, "threshold_shift_V": -2.839, "largest_force_left_eV_per_angstrom": 0.098, "dopants": {"Al": {"effective_coordination_number": 4.14, "oxygen_bond_angstrom": 1.778, "share_of_its_oxygens_on_Si": 0.52, "share_of_its_oxygens_on_Hf": 0.48}, "Eu": {"effective_coordination_number": 5.81, "oxygen_bond_angstrom": 2.344, "share_of_its_oxygens_on_Si": 0.42, "share_of_its_oxygens_on_Hf": 0.58}}, "Si_O_Si_bridges": 41, "oxygens_on_one_Si": 13, "O_O_bonds": 0}, "HSE06_on_that_structure": {"slab_gap_eV": 4.309}, "structure_from_the_learned_potentials": {"cell_angstrom": [10.5, 10.5, 29.0], "elements": "O O O O Si O O Si O O O Si O O Si O O Si O O O O O O O O O O Si O Si O Si O O Si O Si O O O O Si O Si O O Si O O Si Si Si O O Si O O O O O Si Si O Si Si O Si Si Si O O O O O O O O O O O Hf Hf O Hf Hf O O O O O O O O O O O O O Hf O Hf O Hf O O O Hf O O O O Hf O O O O O Hf O Hf O Hf Hf Hf Hf Hf Hf Hf Hf O O O Hf Hf O O Hf O O O Hf O Hf O O O O O O O O Eu Eu O Al Al Al O Al O Al O Al", "tags": "10111101010011110011001101001001100010001001010101010111000000010100100111211111222121211122212122222212121112221111221211211111212212222222111211111111111111111111", "positions_angstrom": [[1.275, 1.605, 10.301], [8.316, 8.392, 5.63], [6.646, 5.75, 11.275], [5.616, 3.232, 14.848], [4.371, 2.389, 11.679], [8.236, 3.724, 11.904], [6.318, 6.711, 5.451], [5.06, 5.429, 11.401], [1.421, 1.264, 5.705], [4.346, 1.943, 10.032], [6.534, 1.057, 6.13], [5.37, 5.598, 6.143], [3.712, 9.844, 10.232], [4.344, 5.437, 9.939], [8.734, 10.022, 11.294], [10.426, 2.57, 12.349], [9.181, 1.003, 5.771], [1.27, 0.757, 9.002], [7.94, 9.956, 12.697], [7.762, 1.743, 14.008], [0.269, 9.429, 5.906], [5.67, 9.144, 5.938], [1.34, 0.017, 12.951], [3.1, 7.516, 9.095], [2.613, 5.385, 7.746], [8.771, 5.873, 13.115], [7.86, 4.992, 8.307], [8.038, 2.604, 7.488], [5.129, 7.153, 13.832], [3.978, 0.631, 5.906], [2.709, 4.539, 6.362], [9.097, 5.907, 10.474], [2.512, 8.709, 10.022], [3.137, 3.019, 6.659], [5.168, 0.045, 8.203], [8.206, 8.943, 8.53], [1.381, 9.632, 9.299], [0.126, 0.5, 6.288], [1.202, 4.577, 5.769], [2.591, 0.856, 8.075], [2.92, 2.297, 12.319], [9.595, 8.329, 7.951], [6.825, 8.054, 6.212], [4.456, 6.485, 12.482], [2.78, 1.459, 6.574], [4.883, 3.91, 11.844], [8.992, 4.563, 5.968], [8.147, 5.395, 11.711], [10.44, 6.802, 5.977], [5.493, 1.475, 12.346], [10.389, 5.257, 6.45], [0.91, 9.004, 12.511], [3.793, 6.082, 8.586], [8.82, 1.116, 10.858], [9.566, 3.459, 9.785], [8.06, 0.142, 14.151], [3.939, 5.173, 5.474], [8.042, 10.459, 7.964], [7.034, 8.044, 7.841], [0.086, 0.824, 7.901], [4.993, 6.322, 7.543], [9.786, 8.22, 6.336], [7.77, 4.099, 6.957], [8.032, 9.132, 10.118], [9.235, 4.966, 9.176], [4.152, 0.552, 9.314], [6.305, 4.276, 6.299], [5.329, 0.082, 6.58], [9.286, 2.651, 11.161], [7.97, 1.132, 6.852], [10.423, 5.112, 8.085], [2.009, 8.294, 11.487], [8.196, 7.637, 15.947], [6.879, 5.908, 18.235], [5.724, 6.999, 23.495], [9.921, 4.981, 17.617], [7.155, 2.745, 18.831], [9.78, 3.386, 19.866], [4.506, 10.406, 19.86], [0.931, 9.54, 18.056], [8.486, 1.747, 21.733], [1.766, 8.744, 23.121], [4.352, 10.495, 22.022], [2.824, 4.203, 15.602], [9.6, 3.497, 22.022], [5.095, 5.438, 18.957], [5.764, 5.242, 21.539], [0.249, 7.451, 16.593], [6.002, 9.156, 17.371], [4.462, 1.04, 14.862], [8.166, 6.993, 23.547], [2.914, 10.495, 23.546], [3.237, 5.246, 21.734], [3.758, 6.483, 17.707], [0.473, 6.997, 23.493], [1.824, 4.32, 18.286], [5.724, 3.495, 23.497], [0.516, 8.743, 21.536], [2.914, 3.495, 23.549], [1.766, 5.245, 23.121], [8.165, 10.494, 23.545], [7.018, 8.744, 23.122], [5.055, 5.996, 15.054], [1.766, 1.743, 23.121], [4.966, 4.345, 17.038], [0.514, 5.246, 21.535], [4.865, 1.367, 17.496], [2.088, 7.847, 17.401], [2.455, 6.838, 15.578], [3.237, 1.746, 21.733], [8.488, 8.744, 21.732], [8.486, 5.246, 21.731], [8.65, 6.522, 17.677], [4.884, 7.218, 19.877], [10.267, 2.524, 15.67], [9.721, 10.496, 19.997], [8.165, 3.496, 23.549], [5.764, 1.737, 21.539], [4.701, 9.806, 15.853], [0.514, 1.736, 21.537], [7.999, 9.584, 16.775], [7.06, 0.236, 19.478], [7.017, 1.743, 23.123], [5.853, 9.078, 19.462], [3.969, 2.543, 16.188], [1.008, 3.886, 16.479], [8.728, 1.648, 19.253], [0.454, 5.112, 19.404], [4.351, 3.496, 22.025], [5.529, 1.799, 19.335], [2.914, 6.994, 23.547], [5.765, 8.743, 21.539], [2.096, 2.001, 16.649], [9.602, 10.496, 22.02], [7.017, 5.245, 23.123], [3.237, 8.745, 21.732], [0.474, 3.497, 23.491], [4.352, 6.997, 22.022], [5.724, 10.496, 23.495], [0.473, 10.495, 23.493], [9.513, 6.717, 19.745], [10.399, 8.665, 19.453], [0.253, 5.137, 14.935], [9.602, 6.996, 22.02], [8.57, 8.506, 18.375], [4.478, 8.498, 14.387], [7.746, 5.078, 15.41], [9.066, 0.698, 17.482], [4.606, 3.588, 19.818], [0.592, 7.986, 13.702], [10.132, 9.286, 11.527], [1.397, 7.132, 19.175], [0.628, 0.452, 16.323], [9.235, 3.672, 14.196], [6.78, 10.215, 15.099], [5.918, 1.753, 13.992], [1.401, 1.548, 12.089], [0.798, 6.828, 14.999], [9.288, 10.16, 15.084], [7.945, 6.639, 14.51], [2.902, 9.518, 16.508], [6.093, 4.653, 15.699], [6.686, 7.346, 13.604], [3.644, 5.664, 16.142]]}, "structure_after_r2SCAN": {"cell_angstrom": [10.5, 10.5, 29.0], "elements": "O O O O Si O O Si O O O Si O O Si O O Si O O O O O O O O O O Si O Si O Si O O Si O Si O O O O Si O Si O O Si O O Si Si Si O O Si O O O O O Si Si O Si Si O Si Si Si O O O O O O O O O O O Hf Hf O Hf Hf O O O O O O O O O O O O O Hf O Hf O Hf O O O Hf O O O O Hf O O O O O Hf O Hf O Hf Hf Hf Hf Hf Hf Hf Hf O O O Hf Hf O O Hf O O O Hf O Hf O O O O O O O O Eu Eu O Al Al Al O Al O Al O Al", "tags": "10111101010011110011001101001001100010001001010101010111000000010100100111211111222121211122212122222212121112221111221211211111212212222222111211111111111111111111", "positions_angstrom": [[1.281, 1.583, 10.306], [8.316, 8.392, 5.63], [6.601, 5.767, 11.192], [5.745, 3.098, 14.926], [4.385, 2.37, 11.737], [8.183, 3.752, 11.822], [6.318, 6.711, 5.451], [5.026, 5.404, 11.38], [1.421, 1.264, 5.705], [4.392, 1.921, 10.072], [6.534, 1.057, 6.13], [5.37, 5.598, 6.143], [3.717, 9.822, 10.23], [4.307, 5.377, 9.916], [8.699, 10.027, 11.274], [10.384, 2.558, 12.297], [9.181, 1.003, 5.771], [1.27, 0.757, 9.002], [7.88, 9.879, 12.644], [7.814, 1.718, 13.82], [0.269, 9.429, 5.906], [5.67, 9.144, 5.938], [1.317, 0.036, 12.958], [3.11, 7.511, 9.098], [2.613, 5.385, 7.746], [8.68, 5.916, 13.069], [7.86, 4.992, 8.307], [8.038, 2.604, 7.488], [5.03, 7.128, 13.794], [3.978, 0.631, 5.906], [2.709, 4.539, 6.362], [9.088, 5.931, 10.448], [2.504, 8.703, 10.018], [3.137, 3.019, 6.659], [5.168, 0.045, 8.203], [8.206, 8.943, 8.53], [1.393, 9.623, 9.262], [0.126, 0.5, 6.288], [1.202, 4.577, 5.769], [2.591, 0.856, 8.075], [2.899, 2.329, 12.296], [9.595, 8.329, 7.951], [6.825, 8.054, 6.212], [4.373, 6.461, 12.424], [2.78, 1.459, 6.574], [4.926, 3.887, 11.858], [8.992, 4.563, 5.968], [8.095, 5.423, 11.661], [10.44, 6.802, 5.977], [5.46, 1.416, 12.408], [10.389, 5.257, 6.45], [0.882, 9.027, 12.497], [3.793, 6.082, 8.586], [8.748, 1.118, 10.823], [9.556, 3.451, 9.759], [8.019, 0.132, 14.066], [3.939, 5.173, 5.474], [8.042, 10.459, 7.964], [7.034, 8.044, 7.841], [0.086, 0.824, 7.901], [4.993, 6.322, 7.543], [9.786, 8.22, 6.336], [7.77, 4.099, 6.957], [8.017, 9.114, 10.105], [9.235, 4.966, 9.176], [4.187, 0.539, 9.354], [6.305, 4.276, 6.299], [5.329, 0.082, 6.58], [9.233, 2.649, 11.136], [7.97, 1.132, 6.852], [10.423, 5.112, 8.085], [1.979, 8.312, 11.476], [8.079, 7.698, 15.846], [6.787, 5.851, 18.058], [5.658, 6.883, 23.334], [9.829, 4.88, 17.471], [7.077, 2.628, 18.714], [9.702, 3.284, 19.721], [4.453, 10.284, 19.718], [0.853, 9.403, 17.967], [8.42, 1.632, 21.572], [1.7, 8.629, 22.96], [4.286, 10.38, 21.861], [2.785, 4.136, 15.479], [9.534, 3.382, 21.861], [5.037, 5.334, 18.856], [5.698, 5.126, 21.378], [0.139, 7.317, 16.505], [5.89, 9.092, 17.224], [4.27, 1.038, 14.79], [8.099, 6.878, 23.386], [2.848, 10.38, 23.385], [3.171, 5.13, 21.573], [3.684, 6.424, 17.618], [0.407, 6.882, 23.332], [1.756, 4.294, 18.166], [5.658, 3.379, 23.336], [0.45, 8.628, 21.375], [2.848, 3.379, 23.388], [1.699, 5.129, 22.96], [8.099, 10.379, 23.384], [6.952, 8.628, 22.962], [4.997, 5.918, 14.968], [1.7, 1.627, 22.96], [4.867, 4.292, 16.969], [0.448, 5.13, 21.374], [4.794, 1.222, 17.364], [1.995, 7.732, 17.327], [2.38, 6.768, 15.492], [3.171, 1.631, 21.572], [8.422, 8.629, 21.571], [8.419, 5.131, 21.57], [8.579, 6.449, 17.5], [4.82, 7.108, 19.745], [10.243, 2.458, 15.573], [9.627, 10.379, 19.85], [8.099, 3.381, 23.388], [5.698, 1.622, 21.378], [4.558, 9.823, 15.816], [0.448, 1.621, 21.376], [7.871, 9.588, 16.744], [6.993, 0.102, 19.265], [6.951, 1.628, 22.962], [5.783, 8.95, 19.329], [3.906, 2.508, 16.137], [0.97, 3.825, 16.369], [8.658, 1.554, 19.157], [0.337, 5.017, 19.264], [4.285, 3.381, 21.864], [5.458, 1.675, 19.211], [2.848, 6.879, 23.386], [5.699, 8.627, 21.378], [2.05, 1.976, 16.62], [9.536, 10.38, 21.859], [6.951, 5.129, 22.962], [3.171, 8.63, 21.571], [0.408, 3.382, 23.33], [4.286, 6.882, 21.862], [5.658, 10.381, 23.334], [0.407, 10.38, 23.332], [9.398, 6.605, 19.565], [10.291, 8.557, 19.333], [0.236, 5.073, 14.821], [9.536, 6.88, 21.859], [8.479, 8.437, 18.232], [4.392, 8.472, 14.363], [7.689, 5.166, 15.408], [9.008, 0.655, 17.38], [4.543, 3.457, 19.666], [0.542, 7.99, 13.661], [10.13, 9.352, 11.487], [1.284, 7.02, 19.066], [0.617, 0.342, 16.227], [9.101, 3.648, 14.18], [6.628, 10.437, 14.974], [5.917, 1.574, 14.086], [1.378, 1.577, 12.098], [0.733, 6.764, 14.907], [9.164, 10.073, 15.031], [7.836, 6.693, 14.44], [2.794, 9.435, 16.447], [6.06, 4.619, 15.702], [6.576, 7.353, 13.512], [3.579, 5.601, 16.058]]}, "run_times": ["melt and quench of 2 cells with the learned potential PET-MAD, 64 runs (164 atoms): 3,118 to 6,490 s each on 4 vCPUs (AMD EPYC).", "r²SCAN relaxation in VASP, 128 runs (164 atoms): 824 to 10,440 s each on 16 vCPUs (AMD EPYC, Intel Xeon).", "HSE06 single point in VASP, 4 runs (164 atoms): 1,146 to 2,116 s each on 16 vCPUs (AMD EPYC)."]}